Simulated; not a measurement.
{"series": "Ions by the loss of H from AlH3L (L neutral), in the gas", "what_changes": "the ligand L", "about": "These values are gathered from the members' own records, and the series may have further members that aren't given here. A pair of members is compared in the methods that have both. The methods disagree on it if two put it in opposite orders, each by more than any stated margin, and it's otherwise too close to tell if one is within that margin. Signs are counted likewise. A percentage is null where the mean size is within the margin. Agreement between methods doesn't show that they're right.", "quantities": [{"quantity": "the threshold at 0 K of dissociative attachment, with the electron on what is lost, in eV"}, {"quantity": "the threshold at 0 K of dissociative ionisation, in eV", "methods_and_checks": ["A threshold is the least energy that an electron has to bring for the parts at rest, with no barrier or resonance calculated, and a negative one means that the step gives out energy. Single points in PySCF, in a triple-zeta basis with diffuse functions (quadruple zeta for CCSD(T)), on ωB97X-D3(BJ) structures, with a shared spin–orbit shift and, unless the value is vertical, zero-point energy. A member may never have been made. Each ion has the lowest form that any start reached. Other isomers weren't searched for, and may lie lower. The check that follows covers only the members that are marked as within it. On 16 measured thresholds of dissociative ionisation (of halomethanes, three hydrides and three carbonyls), ωB97M-V is off by a mean of 0.25 eV (2.1%), which passes the limit of 3% that was set beforehand, as do its trends."], "members": [{"member": "e⁻ + AlH3(C2H4) → AlH2(C2H4)⁺ + H + 2 e⁻ (L = C2H4, ethylene)", "ωB97M-V": 9.61, "PBE0-D3(BJ)": 9.54, "r²SCAN-D4": 9.63, "B2GP-PLYP-D3(BJ)": 9.55, "CCSD(T)": 9.68}, {"member": "e⁻ + AlH3(CO) → AlH2(CO)⁺ + H + 2 e⁻ (L = CO, carbonyl)", "ωB97M-V": 10.08, "PBE0-D3(BJ)": 10.07, "r²SCAN-D4": 10.18, "B2GP-PLYP-D3(BJ)": 9.98, "CCSD(T)": 10.1}, {"member": "e⁻ + AlH3(PH3) → AlH2(PH3)⁺ + H + 2 e⁻ (L = PH3, phosphine)", "ωB97M-V": 9.46, "PBE0-D3(BJ)": 9.38, "r²SCAN-D4": 9.48, "B2GP-PLYP-D3(BJ)": 9.33, "CCSD(T)": 9.47}, {"member": "e⁻ + AlH3(PMe3) → AlH2(PMe3)⁺ + H + 2 e⁻ (L = PMe3, trimethylphosphine)", "ωB97M-V": 8.83, "PBE0-D3(BJ)": 8.72, "r²SCAN-D4": 8.83, "B2GP-PLYP-D3(BJ)": 8.71, "CCSD(T)": 8.86}, {"member": "e⁻ + AlH3(AsH3) → AlH2(AsH3)⁺ + H + 2 e⁻ (L = AsH3, arsine)", "ωB97M-V": 9.5, "PBE0-D3(BJ)": 9.42, "r²SCAN-D4": 9.52, "B2GP-PLYP-D3(BJ)": 9.38, "CCSD(T)": 9.51}, {"member": "e⁻ + AlH3(NH3) → AlH2(NH3)⁺ + H + 2 e⁻ (L = NH3, ammine)", "ωB97M-V": 9.21, "PBE0-D3(BJ)": 9.16, "r²SCAN-D4": 9.25, "B2GP-PLYP-D3(BJ)": 9.13, "CCSD(T)": 9.26}, {"member": "e⁻ + AlH3(NHMe2) → AlH2(NHMe2)⁺ + H + 2 e⁻ (L = NHMe2, dimethylamine)", "ωB97M-V": 9.0, "PBE0-D3(BJ)": 8.93, "r²SCAN-D4": 9.03, "B2GP-PLYP-D3(BJ)": 8.9, "CCSD(T)": 9.05}, {"member": "e⁻ + AlH3(NMe3) → AlH2(NMe3)⁺ + H + 2 e⁻ (L = NMe3, trimethylamine)", "ωB97M-V": 8.94, "PBE0-D3(BJ)": 8.86, "r²SCAN-D4": 8.96, "B2GP-PLYP-D3(BJ)": 8.84, "CCSD(T)": 8.99}, {"member": "e⁻ + AlH3(NEtMe2) → AlH2(NEtMe2)⁺ + H + 2 e⁻ (L = NEtMe2, ethyldimethylamine)", "ωB97M-V": 8.75, "PBE0-D3(BJ)": 8.66, "r²SCAN-D4": 8.76, "B2GP-PLYP-D3(BJ)": 8.66, "CCSD(T)": 8.82}, {"member": "e⁻ + AlH3(py) → AlH2(py)⁺ + H + 2 e⁻ (L = py, pyridine)", "ωB97M-V": 8.58, "PBE0-D3(BJ)": 8.52, "r²SCAN-D4": 8.63, "B2GP-PLYP-D3(BJ)": 8.49, "CCSD(T)": 8.65}, {"member": "e⁻ + AlH3(NCMe) → AlH2(NCMe)⁺ + H + 2 e⁻ (L = NCMe, acetonitrile)", "ωB97M-V": 8.79, "PBE0-D3(BJ)": 8.74, "r²SCAN-D4": 8.82, "B2GP-PLYP-D3(BJ)": 8.72, "CCSD(T)": 8.87}, {"member": "e⁻ + AlH3(OH2) → AlH2(OH2)⁺ + H + 2 e⁻ (L = OH2, aqua)", "ωB97M-V": 9.25, "PBE0-D3(BJ)": 9.22, "r²SCAN-D4": 9.3, "B2GP-PLYP-D3(BJ)": 9.18, "CCSD(T)": 9.31}, {"member": "e⁻ + AlH3(OMe2) → AlH2(OMe2)⁺ + H + 2 e⁻ (L = OMe2, dimethyl ether)", "ωB97M-V": 8.91, "PBE0-D3(BJ)": 8.87, "r²SCAN-D4": 8.95, "B2GP-PLYP-D3(BJ)": 8.8, "CCSD(T)": 8.95}, {"member": "e⁻ + AlH3(thf) → AlH2(thf)⁺ + H + 2 e⁻ (L = thf, tetrahydrofuran)", "ωB97M-V": 8.66, "PBE0-D3(BJ)": 8.61, "r²SCAN-D4": 8.68, "B2GP-PLYP-D3(BJ)": 8.55, "CCSD(T)": 8.71}, {"member": "e⁻ + AlH3(SMe2) → AlH2(SMe2)⁺ + H + 2 e⁻ (L = SMe2, dimethyl sulfide)", "ωB97M-V": 9.12, "PBE0-D3(BJ)": 9.04, "r²SCAN-D4": 9.12, "B2GP-PLYP-D3(BJ)": 9.01, "CCSD(T)": 9.17}], "agreement": {"margin": 0.05, "all methods": {"on_each_member's_sign": {"agree": 15, "disagree": 0}, "on_each_pair's_order": {"agree": 97, "disagree": 0, "too_close_to_tell": 8}}, "PBE0-D3(BJ) against ωB97M-V": {"on_each_member's_sign": {"agree": 15, "disagree": 0}, "on_each_pair's_order": {"agree": 99, "disagree": 0, "too_close_to_tell": 6}, "mean_difference": -0.0633, "mean_absolute_difference_as_percent_of_the_mean_size": 0.7, "mean_absolute_difference_in_changes_between_members_as_percent_of_their_mean_size": 6.2}, "r²SCAN-D4 against ωB97M-V": {"on_each_member's_sign": {"agree": 15, "disagree": 0}, "on_each_pair's_order": {"agree": 99, "disagree": 0, "too_close_to_tell": 6}, "mean_difference": 0.03, "mean_absolute_difference_as_percent_of_the_mean_size": 0.3, "mean_absolute_difference_in_changes_between_members_as_percent_of_their_mean_size": 5.6}, "B2GP-PLYP-D3(BJ) against ωB97M-V": {"on_each_member's_sign": {"agree": 15, "disagree": 0}, "on_each_pair's_order": {"agree": 99, "disagree": 0, "too_close_to_tell": 6}, "mean_difference": -0.0973, "mean_absolute_difference_as_percent_of_the_mean_size": 1.1, "mean_absolute_difference_in_changes_between_members_as_percent_of_their_mean_size": 5.1}, "CCSD(T) against ωB97M-V": {"on_each_member's_sign": {"agree": 15, "disagree": 0}, "on_each_pair's_order": {"agree": 99, "disagree": 0, "too_close_to_tell": 6}, "mean_difference": 0.0473, "mean_absolute_difference_as_percent_of_the_mean_size": 0.5, "mean_absolute_difference_in_changes_between_members_as_percent_of_their_mean_size": 5.4}}}, {"quantity": "the threshold at 0 K of dissociative attachment, with the electron on what remains, in eV"}]}